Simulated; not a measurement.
{"formula": "K3LiPu2O9", "space_group": "P-3m1", "property": "magnetic ground state among collinear orders", "method": {"name": "r²SCAN+U (U = 1 eV on Pu)", "program": "dft", "known_error": "Our tests don't give its error for the magnetic order of a compound of Np or Pu, and it can choose the wrong order, or give one to a crystal that really has none."}, "notes": ["The moments are spins alone, and a site's is that within a sphere whose radius is about 0.4 of its atom's shortest bond.", "A label such as O2 counts that element's sites, in the structure's order.", "The values with spin–orbit coupling rest on a further run, with no atom moved and the spins started along c. All the others leave it out. A small change in an actinide's spin doesn't show that the coupling matters little.", "The moments on plutonium are the spins alone, without the orbital moment, which opposes the spin and is usually as large or larger. The real moments on plutonium, and their order, may be quite different, or they may vanish.", "With spin–orbit coupling a gap in r²SCAN+U is usually too narrow, so it needn't be nearer the real one than the gap without."], "caution": "Some of these results are doubtful; see the notes after them.", "values": {"magnetic_order": "antiferromagnetic", "kind_of_order_is_decided_in_this_method": true, "net_moment_μB_per_formula_unit": 0.0, "site_moments_μB": {"Pu": [1.3, -1.3], "O2": [0.11, -0.11]}, "with_spin_orbit": {"sizes_of_spin_moments_μB": {"Pu": 1.19}}, "without_it_on_the_same_k_points": {"sizes_of_spin_moments_μB": {"Pu": 1.3}}, "list_of_orders": [{"order": "the ground state's order (spins opposed in all of the Pu–Pu pairs at 4.20 Å, all at 5.87 Å and none at 5.88 Å)", "energy_meV_per_magnetic_atom": -39}, {"order": "spins opposed in all of the Pu–Pu pairs at 4.20 Å, none at 5.87 Å and none at 5.88 Å", "energy_meV_per_magnetic_atom": -38}, {"order": "spins opposed in 2/3 of the Pu–Pu pairs at 4.20 Å, 2/3 at 5.87 Å and 2/3 at 5.88 Å", "energy_meV_per_magnetic_atom": -27}, {"order": "spins opposed in 2/3 of the Pu–Pu pairs at 4.20 Å, 1/3 at 5.87 Å and 2/3 at 5.88 Å", "energy_meV_per_magnetic_atom": -26}, {"order": "parallel spins", "energy_meV_per_magnetic_atom": 0}]}, "structure": {"cell": {"a": 5.881, "c": 7.252}, "sites": [["K", "1a", 0, 0, 0], ["K", "2d", "1/3", "2/3", 0.3483], ["Li", "1b", 0, 0, 0.5], ["Pu", "2d", "1/3", "2/3", 0.8297], ["O", "3e", 0.5, 0, 0], ["O", "6i", 0.1781, 0.8219, 0.6807]], "relaxed_in": "r²SCAN+U (U = 1 eV on Pu)", "starting_structure": "a calculated one from the Alexandria database"}, "ground_state": {"method": "r²SCAN+U", "program": "dft", "energy_above_hull_meV_per_atom": 77}, "notes_on_the_results": {"notes": ["By their coarse meshes of k-points, the list's energies can be several meV off.", "Spins are opposed in all of the Pu–Pu pairs at 4.20 Å and in all at 5.87 Å. The spins form alternating (001) layers, 2.5 to 4.8 Å apart. The pairs that O bridges at over 140° are Pu–O–Pu at 4.20 Å (180°), all opposed.", "This is the lowest state found from nine collinear starts. The list's distances and energies, per Pu, are from rougher runs with fewer k-points, on the structure relaxed from parallel spins. With the full k-points, and relaxed only where that promised a gain, this state lies 39 meV per Pu below parallel spins. Relaxing this order promised next to no gain, so its structure is the one to which the parallel start relaxed. The list leaves out further states, from −13.7 up.", "The electrons with a U may settle in several states, and this is the lowest that a search found in this cell."]}}